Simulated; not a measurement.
{"formula": "CaYTeSe", "space_group": "R3m", "property": "relaxed structure and formation energy", "method": {"name": "r²SCAN+rVV10", "program": "dft"}, "notes": ["A learned potential took the relaxation's first steps, and DFT finished it. No distortion of lower symmetry was looked for, except any that an order of spins or orbitals brings, so the crystal may be unstable against one.", "The values with spin–orbit coupling rest on a further run, with no atom moved. All the others leave it out.", "The hull is built from a list of measured and predicted phases of these elements, in the same method. Most of those were relaxed by a learned potential and then loosely by DFT, which in a few left the potential's cell as it was.", "In our tests the cohesive energies of 22 transition metals missed by 0.4 eV per atom on average, and a compound carries its elements' errors in proportion.", "The states at the Fermi level are averaged over about 0.1 eV.", "Our list of phases has no other structure of this formula, so none was compared."], "structure": {"cell": {"a": 4.213, "c": 21.202}, "sites": [["Ca", "3a", 0, 0, 0], ["Y", "3a", 0, 0, 0.4857], ["Te", "3a", 0, 0, 0.2409], ["Se", "3a", 0, 0, 0.7434]], "relaxed_in": "r²SCAN+rVV10", "before_relaxation": {"source": "a calculated one from the Alexandria database", "space_group": "R3m", "cell": {"a": 4.24, "c": 21.418}, "sites": [["Ca", "3a", 0, 0, 0], ["Y", "3a", 0, 0, 0.4854], ["Te", "3a", 0, 0, 0.2405], ["Se", "3a", 0, 0, 0.7433]]}}, "values": {"formation_energy_eV_per_atom": -1.933, "energy_above_hull_meV_per_atom": 57, "cohesive_energy_eV_per_atom": 4.87, "band_gap_eV": 0.0, "states_at_fermi_level_per_eV_per_atom": 0.4, "unenhanced_sommerfeld_coefficient_mJ_per_K2_per_mol_of_atoms": 0.95, "density_g_per_cm3": 5.13, "volume_Å3_per_atom": 27.16, "magnetic_order": "none", "formation_energy_with_spin_orbit_eV_per_atom": -1.928, "band_gap_with_spin_orbit_eV": 0.0, "states_at_fermi_level_with_spin_orbit_per_eV_per_atom": 0.4, "dimensions_of_bonding": 3, "is_polar": true, "nearest_neighbours_Å": {"Y–Se": 2.91, "Ca–Se": 2.93, "Y–Te": 3.07}, "neighbours": {"Ca": "3 Se at 2.93 Å and 3 Te at 3.12 Å [CaSe₃Te₃ octahedron, angles 85 to 92°]", "Y": "3 Se at 2.91 Å and 3 Te at 3.07 Å [YSe₃Te₃ octahedron, angles 87 to 93°]", "Te": "3 Y at 3.07 Å and 3 Ca at 3.12 Å", "Se": "3 Y at 2.91 Å and 3 Ca at 2.93 Å"}, "lowest_mixture_of_other_formulas": [{"formula": "Y2TeSe", "space_group": "P6_3/mmc", "share_of_atoms": 0.5, "formation_energy_eV_per_atom": -1.85, "structure_is_by_analogy": true}, {"formula": "CaSe", "space_group": "Fm-3m", "share_of_atoms": 0.25, "formation_energy_eV_per_atom": -2.337, "structure_is_from": "the Materials Project"}, {"formula": "CaTe", "space_group": "Fm-3m", "share_of_atoms": 0.25, "formation_energy_eV_per_atom": -1.927, "structure_is_from": "the Materials Project"}], "energy_above_that_mixture_meV_per_atom": 57}, "notes_on_the_results": {"notes": ["Through its 3 Te and 3 Se, Ca shares edges with 6 Ca and 6 Y, and corners with 6 Y. Through its 3 Te and 3 Se, Y shares edges with 6 Ca and 6 Y, and corners with 6 Ca.", "The formation energy is relative to fcc Ca, hcp Y (ferromagnetic in r²SCAN+rVV10, unlike the real metal; the moments lower that metal by about 40 meV per Y atom), trigonal Te and trigonal Se.", "No lower state came from starting with parallel or opposed spins. The first, coarse run had moments, which died in the relaxation."], "on_the_method": {"known_error": "On compounds with a large volume per atom in our tests, it missed measured formation enthalpies by 0.06 eV per atom and volumes by 1.7% on average. Its competing phases and elements may have used any of our builds. Put on one zero, their energies agreed within 0.13 meV per atom in nine of ten, but about one magnetic run in fifty ended in another state."}}, "run_times": {"relaxation_and_ground_state": ["The learned potential PET-MAD, first guess at the structure, which DFT may not use (4 atoms): 11 s on 4 vCPUs (Intel Xeon).", "r²SCAN+rVV10 single point, 7 runs: from 6 s (4 atoms, 392 k-points, light settings) to 12 s (8 atoms, 169 k-points, spin-polarised, light settings) on 4 vCPUs (AMD EPYC), summing to 66 s.", "r²SCAN+rVV10 single point, 2 runs (8 atoms, 196 k-points, spin-polarised, light settings): 10 to 11 s each on 16 vCPUs (AMD EPYC).", "r²SCAN+rVV10 relaxation, 3 runs (4 atoms, 5 steps): from 10 s (392 k-points, spin-polarised) to 15 s (2,048 k-points) on 16 vCPUs (AMD EPYC), summing to 36 s.", "r²SCAN+rVV10 single point with band energies (4 atoms, 500 k-points, bands at 213 k-points): 15 s on 4 vCPUs (AMD EPYC).", "r²SCAN+rVV10 single point with density of states (4 atoms, 1,372 k-points): 18 s on 4 vCPUs (AMD EPYC).", "r²SCAN+rVV10+SOC single point with density of states (4 atoms, 1,372 k-points): 24 s on 16 vCPUs (AMD EPYC).", "Together these used 29 vCPU-minutes."]}}